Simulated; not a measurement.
{"material": "amorphous Zr₂Al₂O₇", "defect": "La in place of Zr", "method": "These results are calculated by density functional theory, in the hybrid HSE06 unless a key names another functional. The film is modelled by 6 periodic cells, with no surface, which were chosen from 8 for a low energy and a wide gap. First the learned potential PET-MAD-S 1.6 quenched them from the melt at about 60 K/ps, with springs to keep hot anions from pairing. r²SCAN then aged each by keeping whichever of over 100 local disturbances lowered it, and r²SCAN+rVV10 relaxed it to zero stress. Plain r²SCAN then relaxed its atoms once more. Each site is a random Zr atom of a cell. The film only relaxes about the defect, and isn't melted or annealed with it, so an impurity that was there during growth may be bonded otherwise. Our plane-wave PAW DFT code relaxed each charge at fixed volume and spin, first in r²SCAN (500 eV) from distorted starts and from the neighbouring charges' structures, and then in HSE06 (450 eV) from the best of those, at Γ. Spin–orbit coupling and zero-point motion are left out. Charged cells have Kumagai and Oba's correction, and vertical levels that of Gake et al., both in our own code, with the film's dielectric constants from perturbation theory in r²SCAN, at Γ in one to three of its cells.", "known_error": "In our tests, mostly on vacancies, H and main-group guests in oxides and nitrides, a site's thermodynamic level in HSE06 moved by 0.05 eV in VASP at the same structures (root mean square), by 0.2 in a cell four times as large, and by 0.2 with 60% more starts, which moved a mean of six sites by 0.1. Most hardly moved, and a few by 1 eV or more. Those starts moved HSE06's vertical levels by 0.4 eV, and formation energies in both HSE06 and r²SCAN by 0.2, apart from two sites in Si₃N₄. Where we compared them, HSE06's gaps of such cells lay from about 1.5 eV under measured ones (SiO₂ and AlN) to about 1 over (Nb₂O₅), so whether a level near an edge is in a real film's gap isn't settled.", "check_against_measurements": "In HSE06, eleven vertical levels in amorphous oxides were 0.9 eV from measured absorption, photoemission and detrapping energies (root mean square), which misses our bar of 0.6, though an absorption also has the attraction that these leave out. The error in a change was 1.2 eV, against 2.1 for predicting none. HSE06's thermodynamic levels in two silicate glasses failed against redox potentials in melts: under 80% of pairs were in order, and changes were worse than predicting none. A melt compensates each charge and these cells don't, and the errors follow the defect's charge, by about 1 eV for each unit.", "definitions": "A level is the Fermi level at which two relaxed charges are equal in energy, whatever barrier lies between them. A vertical level keeps the atoms of its first charge, and has no attraction between electron and hole. Each method's edges are its own highest filled and lowest empty levels of the same cell with nothing added. They can be tail states, and they and the film's own traps can lie on the miscoordinated atoms that a fast quench leaves. U is the level at which a charge gains an electron less that at which it loses one. It is given only at sites where every carrier is on or beside the defect, and the spin on the La changes in both steps with no bond between anions made or broken, so its mean needn't be the difference of the mean levels. A carrier counts as spread if under about half of it lies in a sphere of 15 atoms' volume. So small a cell can't hold a shallow, hydrogen-like state. A state with no unpaired electron is spin-restricted. Each method has its own state of each charge, which is the lowest that it found, except that one with a spread carrier has to be 0.7 eV lower to count, and one with a carrier trapped elsewhere 0.5 eV. Charges that weren't tried can be lower, as the film itself can trap further carriers. A bond is any contact within 0.45 Å of the covalent radii's sum that no third atom bridges at over 80°. Formation energies have the Fermi level at the method's own valence edge, and exchange atoms with double hcp La and ω-Zr. They leave out what the glass itself gained, where undoing the defect shows a gain. If the La held all the change, its formal valence would be the charge plus 4. An atom's spin or share is that in its Voronoi cell.", "charges_tried": ["0", "−1"], "site": "5 of 6", "place_angstrom": [7.61, 10.09, 0.36], "bonds_of_the_Zr_that_was_there_in_r2scan": "O at 2.02, O at 2.03, O at 2.05, O at 2.14, O at 2.23, O at 2.43, O at 2.48 Å", "the_host_cells_atoms_by_number_of_bonds_in_r2scan": {"Al": {"4": 6, "5": 8, "6": 6}, "O": {"2": 1, "3": 45, "4": 22, "5": 2}, "Zr": {"5": 1, "6": 5, "7": 12, "8": 2}}, "structure_before_relaxing_made_from_the_r2scan_host": {"lattice_angstrom": [[10.869, -0.009, 0.049], [-0.009, 10.993, -0.006], [0.049, -0.006, 10.431]], "positions_angstrom": {"Al1": [4.54, 2.2, 2.85], "Al2": [7.23, 6.58, 1.4], "Al3": [8.77, 4.85, 7.53], "Al4": [7.01, 7.08, 8.87], "Al5": [2.07, 6.8, 0.19], "Al6": [7.71, 7.57, 6.02], "Al7": [2.4, 2.73, 5.15], "Al8": [10.61, 6.17, 1.85], "Al9": [3.78, 3.19, 8.09], "Al10": [0.81, 1.35, 6.95], "Al11": [2.2, 9.69, 9.17], "Al12": [6.32, 4.21, 2.94], "Al13": [1.89, 7.08, 7.37], "Al14": [0.9, 4.27, 7.18], "Al15": [6.48, 4.08, 9.86], "Al16": [10.73, 0.27, 9.33], "Al17": [2.63, 1.6, 0.32], "Al18": [9.0, 5.16, 4.29], "Al19": [6.86, 0.26, 3.56], "Al20": [4.09, 6.06, 8.89], "O21": [10.3, 10.08, 3.22], "O22": [1.22, 5.75, 6.29], "O23": [7.69, 0.36, 1.95], "O24": [5.91, 7.18, 5.48], "O25": [10.47, 1.78, 8.33], "O26": [1.42, 1.98, 3.73], "O27": [4.53, 3.98, 2.56], "O28": [4.63, 10.39, 7.67], "O29": [9.18, 8.86, 5.87], "O30": [0.25, 7.78, 7.9], "O31": [10.21, 2.39, 2.43], "O32": [8.55, 1.32, 4.14], "O33": [1.42, 8.1, 5.55], "O34": [4.32, 8.1, 2.23], "O35": [5.29, 10.44, 3.0], "O36": [7.63, 3.9, 8.44], "O37": [5.32, 7.36, 8.68], "O38": [1.88, 6.07, 2.02], "O39": [0.51, 9.73, 10.02], "O40": [10.82, 4.63, 1.04], "O41": [3.54, 6.63, 4.18], "O42": [6.42, 0.64, 5.35], "O43": [9.19, 2.91, 10.43], "O44": [3.74, 6.48, 6.97], "O45": [0.26, 7.19, 0.34], "O46": [8.87, 6.48, 2.0], "O47": [2.47, 8.55, 0.35], "O48": [7.41, 9.53, 4.18], "O49": [6.85, 8.86, 7.02], "O50": [2.08, 10.28, 2.38], "O51": [0.95, 1.31, 10.34], "O52": [6.52, 2.17, 9.91], "O53": [3.2, 10.86, 10.04], "O54": [3.78, 2.18, 9.52], "O55": [10.35, 4.6, 8.26], "O56": [3.42, 3.81, 6.41], "O57": [3.84, 1.22, 1.6], "O58": [3.95, 1.98, 4.45], "O59": [6.32, 2.14, 3.16], "O60": [8.75, 4.31, 5.85], "O61": [2.49, 1.23, 6.31], "O62": [0.74, 2.95, 6.05], "O63": [5.01, 1.94, 7.36], "O64": [8.09, 3.92, 3.42], "O65": [10.67, 5.2, 3.64], "O66": [2.02, 3.2, 0.94], "O67": [2.32, 4.39, 4.16], "O68": [6.96, 5.92, 10.2], "O69": [0.12, 7.64, 2.97], "O70": [9.61, 9.98, 8.11], "O71": [7.2, 0.06, 8.56], "O72": [9.12, 0.4, 10.19], "O73": [4.91, 4.48, 8.81], "O74": [3.83, 6.16, 0.27], "O75": [8.26, 1.65, 6.8], "O76": [1.89, 3.52, 8.45], "O77": [9.44, 9.06, 1.13], "O78": [2.25, 6.23, 8.94], "O79": [1.17, 10.76, 7.96], "O80": [8.04, 6.51, 7.5], "O81": [5.61, 10.26, 0.19], "O82": [6.89, 3.91, 1.23], "O83": [6.0, 4.2, 4.88], "O84": [10.73, 0.31, 5.83], "O85": [6.07, 6.02, 2.65], "O86": [2.76, 8.61, 7.89], "O87": [4.41, 9.47, 5.24], "O88": [7.09, 8.33, 1.95], "O89": [8.47, 6.82, 4.56], "O90": [7.97, 8.31, 9.63], "Zr91": [5.14, 0.71, 9.17], "Zr92": [10.55, 0.92, 3.88], "Zr93": [4.37, 0.57, 5.95], "Zr94": [3.9, 10.02, 1.46], "Zr95": [7.96, 10.5, 6.7], "Zr96": [8.28, 1.89, 8.83], "Zr97": [4.37, 5.26, 5.45], "Zr98": [0.68, 9.19, 1.63], "Zr99": [0.15, 9.37, 6.51], "Zr100": [9.99, 8.29, 9.5], "Zr101": [1.05, 3.66, 2.59], "Zr102": [0.35, 3.29, 9.92], "Zr103": [8.88, 8.44, 3.13], "Zr104": [4.71, 8.46, 6.99], "Zr105": [7.42, 2.65, 5.23], "Zr106": [8.27, 2.4, 1.75], "Zr107": [3.98, 5.94, 2.19], "Zr108": [5.53, 8.5, 3.76], "Zr109": [1.43, 6.46, 4.34], "La110": [7.61, 10.09, 0.36]}}, "gap_in_hse06_ev": 4.98, "gap_in_r2scan_ev": 3.8, "levels": [{"charges": "0/−1", "above_valence_edge_in_hse06_ev": 1.3, "below_conduction_edge_in_hse06_ev": 3.67, "above_valence_edge_in_r2scan_ev": 0.63, "notes_on_hse06": ["Here the spin changes on the atoms beside the La, and hardly on the La itself."]}], "vertical_levels": [{"from_charge": "0", "to_charge": "−1", "above_valence_edge_in_hse06_ev": 3.12, "below_conduction_edge_in_hse06_ev": 1.86}], "states_in_hse06": [{"charge": "0", "unpaired_electrons": 1, "carriers": "on or beside the defect", "lowest_of_the_charges_tried_at_fermi_levels": "below 1.30 eV", "formation_energy_in_r2scan_ev": 2.86, "bonds_of_the_added_La": "O at 2.19, O at 2.28, O at 2.38, O at 2.38, O at 2.46, O at 2.56, O at 2.61, O at 3.07 Å", "atoms_with_most_spin": [{"atom": "O43", "spin": 0.5, "from_the_added_atom_angstrom": 4.1, "bonds": "Zr at 2.12, Zr at 2.15, Zr at 2.18 Å"}, {"atom": "O72", "spin": 0.46, "from_the_added_atom_angstrom": 2.4, "bonds": "Al at 1.86, Zr at 2.13, La at 2.38 Å"}], "other_minima": [{"uncorrected_energy_over_this_in_hse06_ev": 0.65, "unpaired_electrons": 1}, {"uncorrected_energy_over_this_in_hse06_ev": 0.87, "unpaired_electrons": 1}], "unpaired_electrons_tried_in_either_method": [1], "starts": {"HSE06": 3, "r²SCAN": 9}, "largest_force_ev_per_angstrom": 0.035, "relaxed_positions_of_atoms_that_moved_over_0.15_angstrom": {"Al4": [7.03, 6.88, 8.88], "O68": [6.85, 5.8, 10.27], "O70": [9.59, 9.98, 8.33], "O71": [7.15, 0.16, 8.41], "O72": [9.19, 0.73, 10.22], "O81": [5.36, 10.23, 0.07], "O88": [7.11, 8.23, 2.08], "O90": [8.13, 7.9, 9.71], "La110": [7.53, 10.02, 0.23]}}, {"charge": "−1", "unpaired_electrons": 0, "lowest_of_the_charges_tried_at_fermi_levels": "above 1.30 eV", "formation_energy_in_r2scan_ev": 3.5, "correction_included_in_hse06_ev": 0.02, "bonds_of_the_added_La": "O at 2.21, O at 2.30, O at 2.31, O at 2.40, O at 2.48, O at 2.59, O at 2.68, O at 3.00 Å", "unpaired_electrons_tried_in_either_method": [0], "starts": {"HSE06": 1, "r²SCAN": 7}, "largest_force_ev_per_angstrom": 0.036, "relaxed_positions_of_atoms_that_moved_over_0.15_angstrom": {"Al4": [7.06, 6.85, 8.87], "Al18": [8.95, 5.21, 4.13], "O32": [8.52, 1.18, 4.25], "O43": [9.19, 3.15, 10.25], "O46": [8.89, 6.36, 2.07], "O67": [2.18, 4.31, 4.11], "O68": [6.88, 5.77, 10.24], "O70": [9.62, 9.92, 8.35], "O71": [7.17, 0.19, 8.33], "O72": [9.14, 0.72, 10.25], "O77": [9.54, 8.93, 1.19], "O81": [5.37, 10.27, 0.06], "O82": [6.83, 3.73, 1.17], "O88": [7.11, 8.2, 2.06], "O90": [8.16, 7.85, 9.72], "Zr95": [7.89, 10.62, 6.48], "Zr106": [8.34, 2.32, 1.47], "La110": [7.56, 10.02, 0.16]}}]}